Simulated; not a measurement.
{"formula": "RhSbAs", "space_group": "P2_1/c", "property": "point defect", "of": {"defect": "O on As's site"}, "method": {"name": "r²SCAN supercell at one k-point, searched from several starting structures in PBEsol, corrected for its size, and set against HSE06's band edges", "program": "VASP 6.6.1, with our DFT code for the band edges and the permittivity, and pydefect 0.10.1 for the correction"}, "notes": ["O₂ is taken as no richer than at 1000 K and 1 bar, and all else is at 0 K.", "Only the nearest neighbours are listed, so longer bonds may be left out."], "caution": "Some of these results are doubtful; see the notes after them.", "structure": {"cell": {"a": 6.384, "b": 6.352, "c": 6.433, "beta": 114.83}, "sites": [["Rh", "4e", 0.2152, 0.008, 0.2062], ["Sb", "4e", 0.3445, 0.6285, 0.134], ["As", "4e", 0.1524, 0.1368, 0.8252]], "relaxed_in": "r²SCAN", "starting_structure": "a calculated one from the Materials Project"}, "values": {"host_band_gap_eV": 0.59, "stable_charges": [1, -1], "further_charges_may_be_stable": true, "transition_levels": [{"charges": "+1/-1", "above_valence_band_eV": 0.4, "below_conduction_band_eV": 0.19}], "formation_energy_with_fermi_level_at_valence_band_top_eV": {"+1": 1.56, "0": 1.98, "-1": 2.36}, "formation_energy_with_fermi_level_in_mid_gap_eV": 1.85, "growth_for_these_energies": {"favours_the_defect": "most", "chemical_potentials_from_elements_at_0_K_eV": {"O": -1.96, "As": -0.63}, "in_equilibrium_with": ["solid Rh₂As from the Materials Project", "solid SbO₂ from the Materials Project", "solid RhSb from the Materials Project"]}, "capture_of_a_carrier": {"charge_before": -1, "captures": "hole", "zero_phonon_line_eV": 0.38, "relaxation_energy_eV": 0.17, "mean_phonon_energy_meV": 14, "huang_rhys_factor": 12.2, "classical_barrier_to_nonradiative_capture_eV": 0.06, "emission_peak_if_radiative_eV": null, "emission_width_at_300_K_eV": null}}, "ground_state": {"method": "r²SCAN", "program": "our DFT code", "energy_above_hull_meV_per_atom": 0, "magnetic_order": "none"}, "notes_on_the_results": {"notes": ["Charges from +1 to −1 were calculated, in a supercell of 72 atoms whose images lie 11.7 Å apart. There, at one mean-value k-point, away from Γ, VASP relaxed twelve defect structures with PBEsol, and then, with r²SCAN, the best at each charge that the defect held. A relaxation stops, often at its first step in the second functional, once it is predicted to gain under 4 meV more in the first or 8 meV in the second, and that gain is counted. One that runs out of steps may have up to 50 meV left. The size correction (after Kumagai and Oba) uses a static permittivity of 29 to 31 by axis, from our DFT code's perturbation theory with r²SCAN. That functional gives this crystal a direct gap of only 0.50 eV, so the permittivity is a rough one, from a coarse k-mesh that avoids the points of high symmetry.", "Aligned by the mean electrostatic potential, HSE06's valence-band top lies 0.17 eV below r²SCAN's, and its conduction-band bottom level with r²SCAN's, whose gap is 0.42 eV with the supercell's settings. These values leave out spin–orbit coupling, which narrows the ground state's gap by 0.03 eV. Unless it is said below, a deep level stays put while those edges move, so its depth changes by that edge's shift.", "The level (+1/−1) takes more than one electron at once, but there the charge 0 lies 0.02 eV higher, so near that a negative U isn't shown.", "At a charge of +1, it has 1 Sb at 2.15 Å and 2 Rh at 2.17 to 2.34 Å, where As had 3 Rh at 2.46 Å and 1 Sb at 2.67 Å (of which 1 Rh is now 2.86 Å away), and lies 0.4 Å off the site. At a charge of −1, it has 1 Sb at 2.02 Å and 1 Rh at 2.29 Å, where As had 3 Rh at 2.46 Å and 1 Sb at 2.67 Å (of which 2 Rh are now 2.89 to 2.94 Å away), and lies 0.4 Å off the site.", "At a charge of −1 the defect can capture a hole from the valence-band top, which frees 0.38 eV. The atoms then move, by 4.2 amu^½ Å in mass-weighted distance, and give 0.17 eV to phonons, so the emission peaks at 0.20 eV. By the forces that set off that motion, the phonons' mean energy is 14 meV, and so the Huang–Rhys factor is 12. That makes the band 0.12 eV wide at half its height in the cold, and 0.23 eV at 300 K. The two states' parabolas cross 0.06 eV up, which is the classical barrier to capture without light. Any error in HSE06's gap passes into these energies. This capture is at the level (0/−1), 0.38 eV above the valence-band top and 0.21 eV below the conduction-band bottom. That isn't among the levels above, since the state at a charge of 0 misses being stable by 0.02 eV where it comes nearest. In that state, with one unpaired electron and 64% of the atoms' spin on two Rh, one O and one As, it has 1 Sb at 2.08 Å and 2 Rh at 2.35 to 2.47 Å, where As had 3 Rh at 2.46 Å and 1 Sb at 2.67 Å (of which 1 Rh is now 2.76 Å away), and lies 0.3 Å off the site. Stiff modes rule the phonons' mean energy, so the Huang–Rhys factor is a lower bound. By these energies so much of what the capture frees goes to phonons that it would hardly give light, so its peak and width are only for information. In our tests in GaN, this method's emission peaks were 0.15 to 0.9 eV too low.", "The remaining notes are on the crystal's structure and ground state.", "In r²SCAN, a gap as narrow as this crystal's is often half the real one, or less."], "on_the_method": {"known_error": "Twenty donors' levels were 0.15 eV from measured ones on average, but the seven deeper than 0.1 eV were 0.4 off and the worst 1.4; formation energies were 0.5 eV off for Schottky and Frenkel pairs, nearly all in halides, and a like calculation of neutral oxygen vacancies was 0.8 eV off."}}, "run_times": {"this_property": ["Our DFT code, r²SCAN single point (12 atoms, 40 k-points): 6 s on 4 vCPUs (AMD EPYC 9R45).", "Our DFT code, HSE06 single point with band energies (12 atoms, 72 k-points, bands at 8 k-points): 3.7 min on 16 vCPUs (AMD EPYC).", "Our DFT code, r²SCAN single point with band energies (12 atoms, 90 k-points, bands at 4 k-points): 15 s on 4 vCPUs (AMD EPYC).", "Our DFT code, r²SCAN DFPT permittivity and Born charges with their ground state (12 atoms, 36 k-points): 2.7 min on 16 vCPUs (AMD EPYC).", "Our DFT code, r²SCAN DFPT Γ-point phonons with their ground state (12 atoms, 36 k-points): 12 min on 16 vCPUs (AMD EPYC).", "pydefect, finite-size charge corrections, 13 runs: 2 s each on 4 vCPUs, summing to 26 s.", "Its runs, timed or not, include those on the perfect crystal, and any on an element, but not those behind its hull of competing phases."]}}